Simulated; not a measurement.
{"formula": "Ca3IrIn", "space_group": "Fmmm", "property": "relaxed structure and formation energy", "method": {"name": "r²SCAN", "program": "our DFT code", "known_error": "On alloys and other crystals with few anions or none in our tests, it missed measured formation enthalpies by 0.05 eV per atom and volumes by 1.5% on average. Its competing phases and elements may have used any of our builds. Put on one zero, their energies agreed within 0.13 meV per atom in nine of ten, but about one magnetic run in fifty ended in another state."}, "notes": ["A learned potential took the relaxation's first steps, and DFT finished it. No distortion of lower symmetry was looked for, except any that an order of spins or orbitals brings, so the crystal may be unstable against one.", "The values with spin–orbit coupling rest on a further run, with no atom moved. All the others leave it out. In our tests on six compounds, our DFT code and VASP differed by 0.01 eV per atom on average in the coupling's effect on the formation energy.", "The hull is built from a list of measured and predicted phases of these elements, in the same method. Most of those were relaxed by a learned potential and then loosely by DFT, which in a few left the potential's cell as it was.", "In our tests the cohesive energies of 22 transition metals missed by 0.4 eV per atom on average, and a compound carries its elements' errors in proportion.", "The states at the Fermi level are averaged over about 0.1 eV.", "A label such as Ca1 counts that element's sites, in the structure's order.", "The formation energy is relative to fcc Ca, fcc Ir and tetragonal In.", "Our list of phases has no other structure of this formula, so none was compared."], "structure": {"cell": {"a": 6.63, "b": 9.813, "c": 16.39}, "sites": [["Ca", "8i", 0, 0, 0.2042], ["Ca", "16m", 0, 0.198, 0.39], ["Ir", "8f", 0.25, 0.25, 0.25], ["In", "8g", 0.2101, 0, 0]], "relaxed_in": "r²SCAN", "before_relaxation": {"source": "a calculated one from the Alexandria database", "space_group": "Fmmm", "cell": {"a": 6.574, "b": 9.921, "c": 16.761}, "sites": [["Ca", "8i", 0, 0, 0.2034], ["Ca", "16m", 0, 0.195, 0.3875], ["Ir", "8f", 0.25, 0.25, 0.25], ["In", "8g", 0.2143, 0, 0]]}}, "values": {"formation_energy_eV_per_atom": -0.415, "energy_above_hull_meV_per_atom": 57, "cohesive_energy_eV_per_atom": 3.57, "band_gap_eV": 0.0, "states_at_fermi_level_per_eV_per_atom": 0.56, "unenhanced_sommerfeld_coefficient_mJ_per_K2_per_mol_of_atoms": 1.33, "density_g_per_cm3": 5.32, "volume_Å3_per_atom": 26.66, "magnetic_order": "none", "formation_energy_with_spin_orbit_eV_per_atom": -0.399, "band_gap_with_spin_orbit_eV": 0.0, "states_at_fermi_level_with_spin_orbit_per_eV_per_atom": 0.55, "dimensions_of_bonding": 3, "is_polar": false, "nearest_neighbours_Å": {"In–In": 2.79, "Ca–Ir": 2.88}, "neighbours": {"Ca1": "4 Ir at 3.05 Å, 6 Ca (2 at 3.34, 2 at 3.61 and 2 at 3.64 Å) and 2 In at 3.63 Å", "Ca2": "2 Ir at 2.88 Å (70° apart), 4 In (2 at 3.27 and 2 at 3.74 Å) and 5 Ca (1 at 3.34, 2 at 3.47 and 2 at 3.61 Å)", "Ir": "8 Ca (4 at 2.88 and 4 at 3.05 Å) and 2 Ir at 3.31 Å", "In": "1 In at 2.79 Å and 10 Ca (4 at 3.27, 2 at 3.63 and 4 at 3.74 Å)"}, "lowest_mixture_of_other_formulas": [{"formula": "Ca4IrIn", "space_group": "P-1", "share_of_atoms": 0.72, "formation_energy_eV_per_atom": -0.435, "structure_is_by_analogy": true}, {"formula": "CaIn", "space_group": "I4/mmm", "share_of_atoms": 0.16, "formation_energy_eV_per_atom": -0.586, "structure_is_from": "the Materials Project"}, {"formula": "CaIr2", "space_group": "P6_3/mmc", "share_of_atoms": 0.12, "formation_energy_eV_per_atom": -0.545, "structure_is_by_analogy": true}], "energy_above_that_mixture_meV_per_atom": 57}, "notes_on_the_results": {"notes": ["No moments survive from a start with parallel spins."]}, "run_times": {"relaxation_and_ground_state": ["The learned potential PET-MAD, first guess at the structure, which DFT may not use (10 atoms): 14 s on 4 vCPUs (AMD EPYC).", "Our DFT code, r²SCAN single point, 4 runs (10 atoms): from 12 s (135 k-points, light settings) to 29 s (300 k-points) on 4 vCPUs (AMD EPYC), summing to 75 s.", "Our DFT code, r²SCAN relaxation, 2 runs (10 atoms): 14 s (189 k-points, 6 steps) and 14 s (300 k-points, 5 steps) on 16 vCPUs (AMD EPYC).", "Our DFT code, r²SCAN single point with band energies (10 atoms, 189 k-points, bands at 147 k-points): 12 s on 16 vCPUs (AMD EPYC).", "Our DFT code, r²SCAN single point with density of states (10 atoms, 75 k-points, 600-point k-mesh for the density of states): 11 s on 16 vCPUs (AMD EPYC).", "Our DFT code, r²SCAN+SOC single point with density of states (10 atoms, 75 k-points, 600-point k-mesh for the density of states): 24 s on 16 vCPUs (AMD EPYC).", "Together these used 26 vCPU-minutes."]}}